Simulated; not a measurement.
{"formula": "WMoNi2", "space_group": "Pm", "property": "electric field gradients and quadrupole couplings", "method": {"name": "r²SCAN", "program": "our DFT code", "known_error": "In our tests on 74 crystals, 83 quadrupole couplings of various elements lay typically 10% from the measured ones, and within 25% four times in five, though small ones can be far off."}, "notes": ["The gradients are for atoms at rest. Vzz is the tensor's principal value of largest size. A coupling is the size of eQVzz/h, for the isotope's tabulated quadrupole moment Q (Stone, IAEA, INDC(NDS)-0833, 2021). A site's number counts its element's sites in the structure's order.", "Spin–orbit coupling is left out, which can move the gradients at and beside W. In our tests it moved some heavy elements' by next to nothing, and Bi's in Bi₂Se₃ by over half.", "We haven't compared a gradient at W with measurement, so the known error doesn't cover it."], "caution": "Some of these results are doubtful; see the notes after them.", "values": {"sites": {"W": {"Vzz_1e21_V_per_m2": -7.66, "asymmetry": 0.65}, "Mo": {"Vzz_1e21_V_per_m2": 5.56, "asymmetry": 0.89, "Vzz_axis": "along a (towards a neighbouring Mo)", "isotope": "95Mo", "quadrupole_coupling_size_MHz": 2.96, "highest_NQR_line_MHz": 0.797}, "Ni1": {"Vzz_1e21_V_per_m2": 0.98, "asymmetry": 0.81, "isotope": "61Ni", "quadrupole_coupling_size_MHz": 3.84, "highest_NQR_line_MHz": 2.12}, "Ni2": {"Vzz_1e21_V_per_m2": 1.37, "asymmetry": 0.28, "isotope": "61Ni", "quadrupole_coupling_size_MHz": 5.37, "highest_NQR_line_MHz": 2.72}}}, "structure": {"cell": {"a": 2.596, "b": 4.207, "c": 4.774, "beta": 95.8}, "sites": [["W", "1a", 0, 0, 0], ["Mo", "1b", 0.1853, 0.5, 0.6691], ["Ni", "1a", 0.5992, 0, 0.4756], ["Ni", "1b", 0.5917, 0.5, 0.1939]], "relaxed_in": "r²SCAN", "starting_structure": "a calculated one from the Alexandria database"}, "ground_state": {"method": "r²SCAN", "program": "our DFT code", "energy_above_hull_meV_per_atom": 79, "magnetic_order": "none"}, "notes_on_the_results": {"notes": ["By Löwdin's projections, Mo's d orbitals hold 5.42 electrons, and dxy + dx²−y² − (dxz + dyz)/2 − dz² is −0.01, with z along the axis of Vzz. These counts move charge from anions to cations, so they compare only between sites with like neighbours, and to about 0.03 electron. A positive imbalance makes Vzz more positive, but uneven p orbitals, which aren't counted, often outweigh it.", "The gradient at Ni1 and Ni2 is less sure than the known error says. In our repeats of gradients over 0.3 × 10²¹ V/m² that passed our other checks, our DFT code's and VASP's sizes differed by over a quarter at 17 of 48 sites of Ni and 12 of 44 of Ir, against 4% of all others.", "At W, Ni1 and Ni2, a coarser mesh of k-points may change the gradient by up to a quarter, or by 0.04 × 10²¹ V/m² where it is small.", "Where the asymmetry is near 1, Vzz's sign and axis say little."]}, "run_times": {"this_property": ["Our DFT code, r²SCAN single point with electric field gradients, 2 runs (4 atoms): 34 s (7,488 k-points) and 97 s (19,584 k-points) on 16 vCPUs.", "Our DFT code, r²SCAN single point (4 atoms, 4,180 k-points): 26 s on 16 vCPUs (AMD EPYC).", "Together these used 42 vCPU-minutes."]}}